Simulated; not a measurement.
{"formula": "C9H13N5O3", "space_group": "P-1", "property": "electric field gradients and quadrupole couplings", "method": {"name": "r²SCAN+rVV10", "program": "dft", "known_error": "In our tests on 74 crystals, 83 quadrupole couplings of various elements lay typically 10% from the measured ones, and within 25% four times in five, though small ones can be far off."}, "notes": ["The gradients are for atoms at rest. Vzz is the tensor's principal value of largest size. A coupling is the size of eQVzz/h, for the isotope's tabulated quadrupole moment Q (Stone, IAEA, INDC(NDS)-0833, 2021). A site's number counts its element's sites in the structure's order.", "Our tests had no ²H, and no ¹⁴N in a molecule. Where water or a CH₃, NH₃ or NH₄ group turns, a measured coupling is an average, and can be far smaller.", "The remaining notes are on the crystal's structure and ground state.", "In a crystal of molecules, the gap in r²SCAN+rVV10 was typically 35 to 45% narrower than by G₀W₀ in our tests."], "caution": "Some of these results are doubtful; see the notes after them.", "values": {"sites": {"C1": {"Vzz_1e21_V_per_m2": -1.79, "asymmetry": 0.21}, "C2": {"Vzz_1e21_V_per_m2": -1.75, "asymmetry": 0.91}, "C3": {"Vzz_1e21_V_per_m2": -2.41, "asymmetry": 0.38}, "C4": {"Vzz_1e21_V_per_m2": 3.93, "asymmetry": 0.15}, "C5": {"Vzz_1e21_V_per_m2": 2.0, "asymmetry": 0.19}, "C6": {"Vzz_1e21_V_per_m2": 0.77, "asymmetry": 0.29}, "C7": {"Vzz_1e21_V_per_m2": 2.55, "asymmetry": 0.99}, "C8": {"Vzz_1e21_V_per_m2": 3.83, "asymmetry": 0.14}, "C9": {"Vzz_1e21_V_per_m2": 4.12, "asymmetry": 0.42}, "H1": {"Vzz_1e21_V_per_m2": 2.67, "asymmetry": 0.1, "isotope": "2H", "quadrupole_coupling_size_MHz": 0.185, "highest_NQR_line_MHz": 0.143}, "H2": {"Vzz_1e21_V_per_m2": 2.69, "asymmetry": 0.07, "isotope": "2H", "quadrupole_coupling_size_MHz": 0.186, "highest_NQR_line_MHz": 0.143}, "H3": {"Vzz_1e21_V_per_m2": 2.89, "asymmetry": 0.03, "isotope": "2H", "quadrupole_coupling_size_MHz": 0.2, "highest_NQR_line_MHz": 0.151}, "H4": {"Vzz_1e21_V_per_m2": 2.78, "asymmetry": 0.08, "isotope": "2H", "quadrupole_coupling_size_MHz": 0.192, "highest_NQR_line_MHz": 0.148}, "H5": {"Vzz_1e21_V_per_m2": 3.05, "asymmetry": 0.2, "isotope": "2H", "quadrupole_coupling_size_MHz": 0.211, "highest_NQR_line_MHz": 0.169}, "H6": {"Vzz_1e21_V_per_m2": 2.85, "asymmetry": 0.03, "isotope": "2H", "quadrupole_coupling_size_MHz": 0.197, "highest_NQR_line_MHz": 0.149}, "H7": {"Vzz_1e21_V_per_m2": 2.74, "asymmetry": 0.07, "isotope": "2H", "quadrupole_coupling_size_MHz": 0.189, "highest_NQR_line_MHz": 0.146}, "H8": {"Vzz_1e21_V_per_m2": 2.71, "asymmetry": 0.07, "isotope": "2H", "quadrupole_coupling_size_MHz": 0.187, "highest_NQR_line_MHz": 0.144}, "H9": {"Vzz_1e21_V_per_m2": 2.72, "asymmetry": 0.02, "isotope": "2H", "quadrupole_coupling_size_MHz": 0.188, "highest_NQR_line_MHz": 0.142}, "H10": {"Vzz_1e21_V_per_m2": 1.98, "asymmetry": 0.21, "isotope": "2H", "quadrupole_coupling_size_MHz": 0.137, "highest_NQR_line_MHz": 0.11}, "H11": {"Vzz_1e21_V_per_m2": 3.11, "asymmetry": 0.17, "isotope": "2H", "quadrupole_coupling_size_MHz": 0.215, "highest_NQR_line_MHz": 0.17}, "H12": {"Vzz_1e21_V_per_m2": 2.8, "asymmetry": 0.06, "isotope": "2H", "quadrupole_coupling_size_MHz": 0.193, "highest_NQR_line_MHz": 0.148}, "H13": {"Vzz_1e21_V_per_m2": 2.81, "asymmetry": 0.05, "isotope": "2H", "quadrupole_coupling_size_MHz": 0.194, "highest_NQR_line_MHz": 0.148}, "O1": {"Vzz_1e21_V_per_m2": -13.8, "asymmetry": 0.48, "isotope": "17O", "quadrupole_coupling_size_MHz": 8.55, "highest_NQR_line_MHz": 2.46}, "O2": {"Vzz_1e21_V_per_m2": -13.8, "asymmetry": 0.49, "isotope": "17O", "quadrupole_coupling_size_MHz": 8.52, "highest_NQR_line_MHz": 2.45}, "O3": {"Vzz_1e21_V_per_m2": -13.2, "asymmetry": 0.59, "isotope": "17O", "quadrupole_coupling_size_MHz": 8.17, "highest_NQR_line_MHz": 2.31}, "N1": {"Vzz_1e21_V_per_m2": -6.82, "asymmetry": 0.47, "Vzz_axis": "at 50° to its shortest bond (to C)", "isotope": "14N", "quadrupole_coupling_size_MHz": 3.37, "highest_NQR_line_MHz": 2.92}, "N2": {"Vzz_1e21_V_per_m2": -8.31, "asymmetry": 0.04, "Vzz_axis": "at 89° to its shortest bond (to C)", "isotope": "14N", "quadrupole_coupling_size_MHz": 4.11, "highest_NQR_line_MHz": 3.12}, "N3": {"Vzz_1e21_V_per_m2": 3.77, "asymmetry": 0.81, "Vzz_axis": "at 84° to the line to its nearest atom, an H", "isotope": "14N", "quadrupole_coupling_size_MHz": 1.86, "highest_NQR_line_MHz": 1.77}, "N4": {"Vzz_1e21_V_per_m2": -7.35, "asymmetry": 0.16, "Vzz_axis": "at 89° to its shortest bond (to C)", "isotope": "14N", "quadrupole_coupling_size_MHz": 3.63, "highest_NQR_line_MHz": 2.87}, "N5": {"Vzz_1e21_V_per_m2": -5.84, "asymmetry": 0.31, "Vzz_axis": "at 89° to the line to its nearest atom, an H", "isotope": "14N", "quadrupole_coupling_size_MHz": 2.88, "highest_NQR_line_MHz": 2.38}}}, "structure": {"cell": {"a": 7.31, "b": 8.296, "c": 8.886, "alpha": 89.92, "beta": 92.26, "gamma": 109.05}, "sites": [["C", "2i", 0.0868, 0.3304, 0.0219], ["C", "2i", 0.1047, 0.3597, 0.7572], ["C", "2i", 0.134, 0.3653, 0.2585], ["C", "2i", 0.1571, 0.8771, 0.1408], ["C", "2i", 0.2388, 0.4803, 0.045], ["C", "2i", 0.2465, 0.0029, 0.5428], ["C", "2i", 0.3335, 0.5836, 0.9256], ["C", "2i", 0.3411, 0.6011, 0.6492], ["C", "2i", 0.3618, 0.1172, 0.6671], ["H", "2i", 0.121, 0.3496, 0.3791], ["H", "2i", 0.1218, 0.9948, 0.129], ["H", "2i", 0.1069, 0.9199, 0.5779], ["H", "2i", 0.2175, 0.8715, 0.2534], ["H", "2i", 0.2047, 0.9605, 0.8257], ["H", "2i", 0.2257, 0.0809, 0.4492], ["H", "2i", 0.2281, 0.6287, 0.5808], ["H", "2i", 0.2615, 0.8723, 0.0582], ["H", "2i", 0.3276, 0.9225, 0.5032], ["H", "2i", 0.3659, 0.6038, 0.2574], ["H", "2i", 0.3934, 0.1426, 0.8957], ["H", "2i", 0.4023, 0.5224, 0.5831], ["H", "2i", 0.453, 0.7184, 0.6845], ["O", "2i", 0.0498, 0.3103, 0.6282], ["O", "2i", 0.4652, 0.722, 0.9375], ["O", "2i", 0.502, 0.7521, 0.3637], ["N", "2i", 0.0204, 0.2577, 0.1543], ["N", "2i", 0.0156, 0.2721, 0.881], ["N", "2i", 0.266, 0.4998, 0.1984], ["N", "2i", 0.2595, 0.5099, 0.7845], ["N", "2i", 0.3148, 0.0709, 0.8076]], "relaxed_in": "r²SCAN+rVV10", "starting_structure": "a measured one from the Crystallography Open Database"}, "ground_state": {"method": "r²SCAN+rVV10", "program": "dft", "energy_above_hull_meV_per_atom": 132, "magnetic_order": "none"}, "notes_on_the_results": {"notes": ["By Löwdin's projections, N1's p orbital along the axis of Vzz holds 1.55 electrons, and the two across it 1.21 each on average; N2's p orbital along the axis of Vzz holds 1.55 electrons, and the two across it 1.18 each on average; N4's p orbital along the axis of Vzz holds 1.54 electrons, and the two across it 1.19 each on average. These counts move charge from anions to cations, so they compare only between sites with like neighbours, and to about 0.03 electron. In our tests such counts followed large changes of a gradient, but not always those of about 10%.", "Where the asymmetry is near 1, Vzz's sign and axis say little.", "The remaining notes are on the crystal's structure and ground state.", "Its volume ends 5% smaller than in the measured structure from which it began. The calculation leaves out thermal and zero-point expansion."]}, "run_times": {"this_property": ["r²SCAN+rVV10 single point with electric field gradients (60 atoms, 72 k-points): 21 s on 16 vCPUs (AMD EPYC).", "r²SCAN+rVV10 single point (60 atoms, 72 k-points): 32 s on 16 vCPUs (AMD EPYC).", "Together these used 14 vCPU-minutes."]}}